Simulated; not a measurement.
{"formula": "K2HgBr2Cl2", "space_group": "Pbam", "property": "Bader charges", "method": {"name": "r²SCAN+rVV10, with Bader's analysis of the density", "program": "our DFT code", "known_error": "In our tests on over 100 crystals, our DFT code's and VASP's mean charges of an element differed by 0.01 e in the median, and by about 0.3 e at most, in perchlorates, where our DFT code's match a calculation with all the electrons."}, "notes": ["A Bader charge is not an oxidation state: in a salt it's usually smaller, and in an alloy it also counts how the atoms share the space.", "Our own script averages the atoms' charges, and gives any maximum of the density on a bond between two like atoms of a non-metal or metalloid to those atoms.", "The values leave out spin–orbit coupling.", "The remaining notes are on the crystal's structure and ground state.", "The gap of a halide in r²SCAN+rVV10 is typically 25 to 35% too narrow, by our tests."], "values": {"mean_charges_e": {"K": 0.85, "Hg": 0.86, "Br": -0.61, "Cl": -0.67}, "mean_basin_volumes_Å3": {"K": 20.7, "Hg": 21.1, "Br": 38.6, "Cl": 32.1}}, "structure": {"cell": {"a": 7.89, "b": 12.45, "c": 4.296}, "sites": [["K", "4g", 0.0985, 0.3119, 0], ["Hg", "2b", 0, 0, 0.5], ["Br", "4g", 0.2346, 0.055, 0], ["Cl", "4h", 0.1165, 0.8069, 0.5]], "relaxed_in": "r²SCAN+rVV10", "starting_structure": "a calculated one, made by putting other elements into a structure from the Materials Project or the Crystallography Open Database and relaxing it with the learned potential PET-OMat"}, "ground_state": {"method": "r²SCAN+rVV10", "program": "our DFT code", "energy_above_hull_meV_per_atom": 2, "magnetic_order": "none"}, "notes_on_the_results": {"notes": ["The basins leave out 3% of the cell, where the density is under 0.001 electrons per bohr³."]}, "run_times": {"this_property": ["Our DFT code, r²SCAN+rVV10 single point with Bader charges (14 atoms, 135 k-points): 9 s on 16 vCPUs (Intel Xeon)."]}}